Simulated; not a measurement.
{"step": "CHCCHC* → CCHCC* + H*", "face": "HfSi(210)", "about": "Part of a network of reactions for the thermal atomic layer deposition of HfSi on itself. The slab was cut from the crystal at rev-vdW-DF2's lattice (a = 6.878, b = 3.778, c = 5.234 Å), and is 6.0 Å thick, with its lowest 42% of atoms held and Si outermost. In rev-vdW-DF2 it had the lowest surface energy of 39 endings of 9 low-index faces that aren't polar, each in its smallest cell, at chemical potentials midway between those of the film's equilibria with its two neighbouring solids. In rev-vdW-DF2's tests of this slab with Cl, CO and an adatom, a finer k-mesh than the energies' moved an energy of adsorption by up to 0.004 eV (0.2%), a wider cell (where the site was the same) by 0.009 eV (0.5%), and more held layers by 0.07 eV (4.1%), where the percentages are of those energies' mean size.", "method": "Plane-wave PAW DFT in our DFT code. rev-vdW-DF2 made the structures and vibrations, from starts that learned potentials proposed, and r²SCAN+rVV10, optB88-vdW and RPBE are single points on those structures. optB88-vdW is close kin to rev-vdW-DF2, so their agreement shows little, and RPBE has no dispersion, so it binds large fragments too weakly. A star marks what is adsorbed. Each fragment is alone in its cell on a clean face, where a film that grows is crowded and rough. Energies are electronic, with no zero-point energy unless they say so. The slab is Hf24Si24, with its lowest 20 atoms held, in a cell of 1.07 nm² by 22.5 Å, with a dipole correction. Its k-mesh is 2×2 shifted for structures and 3×3 for energies, which are extrapolated from a Gaussian smearing of 0.2 eV. Each energy had a search for lower electronic states. rev-vdW-DF2's also tested for a magnet, and the other methods have spin only where it found one. Wavenumbers are with the slab held still, so by the reduced mass the stretch of a bond to one of its atoms is too low, by up to about half where that atom is much the lighter. Reactants and products are each at their lowest found, and apart, from runs that aren't among those timed here. Atoms count as bonded within 1.22 times the sum of their covalent radii plus 0.1 Å, and hollows of different stacking aren't told apart.", "search": "The learned potential PET-MAD began 18 scans and 40 guesses with the bonds half made, and refined the lowest, which it also tried at 24 other places. Another learned potential climbed from 32 copies of the lowest tops. DFT tried 1 of the lowest paths, and a lower one may exist. Moves between sites and conformers are taken to be faster than the step. One calculator jumped between all these structures, which is the likely cause of any warning on its trajectory's energy.", "known_errors": ["Against 15 barriers of small molecules on Ru, Rh, Ir and NiAl, derived from measurements (three are those of functionals that match molecular beams, one of them RPBE), the mean absolute error was 0.41 eV (46% of the mean size) in rev-vdW-DF2, 0.50 (55%) in r²SCAN+rVV10, 0.35 (39%) in optB88-vdW and 0.16 (18%) in RPBE. On average rev-vdW-DF2 put the 7 from the gas 0.56 eV (77%) too low, the 5 splittings on the surface 0.29 eV (31%) too low and the 3 recombinations 0.28 eV (22%) too high. In rev-vdW-DF2, 29 differences between them of over 0.2 eV (0.87 on average) were 58% off, and 86% had the right sign. So rev-vdW-DF2 missed our pass mark (0.2 eV and 25%, with differences under 50% off and 85% right in sign). RPBE met it. Trends between faces are barely tested. No measured case had a halogen, a precursor or a large ligand, or was on Mo or a silicide.", "A random 162 steps were searched again on PET-MAD alone, about three times as hard and from another seed. In rev-vdW-DF2 its top was over 0.1 eV lower (about 14% of a typical barrier) in 24, and that much higher in 11. Only 10 of the lower ones were converged saddles that lead to the products, and those were at most 0.5 eV lower.", "As a test of the program alone, VASP made r²SCAN+rVV10 single points on the same structures for 1099 steps of smaller fragments without spin. Its barriers differed from our DFT code's by a mean 0.004 eV (0.6% of their mean size), and by at most 0.03."], "outcome": "The top is a saddle that was converged on DFT's forces, with a negative curvature along its mode. DFT relaxations from its two sides gave the structures before and after it. Those could stop at 0.05 eV/Å, so either may be a shelf and no true minimum.", "top_above_the_reactants_eV": {"rev-vdW-DF2": 1.18, "r²SCAN+rVV10": 1.28, "optB88-vdW": 1.18, "RPBE": 1.39, "range": "0.21 eV, 17% of their mean size (0.10 eV without RPBE)"}, "reaction_energy_eV": {"rev-vdW-DF2": 0.54, "r²SCAN+rVV10": 0.57, "optB88-vdW": 0.57, "RPBE": 0.75, "range": "0.21 eV, 35% of their mean size (0.03 eV without RPBE)", "signs": "agree"}, "rates": {"about": "By transition-state theory, at kT/h over the highest in free energy of the top and the two sides, with no tunnelling, diffusion or count of equivalent paths. Where two fragments meet, a constant is per site, and is to be multiplied by both coverages. The adsorbate's atoms vibrate harmonically on a rigid slab, with imaginary modes and those under 50 cm⁻¹ raised to that, which understates the entropy of what is loosely bound.", "°C": [200, 300, 400], "forward": {"rev-vdW-DF2_zero_point_change_to_the_top_eV": -0.17, "rev-vdW-DF2_prefactor_over_the_top_at_300_°C_per_s": "1.3e+13", "log10_rate_constant_per_s": {"rev-vdW-DF2": [2.2, 4.2, 5.6], "r²SCAN+rVV10": [1.2, 3.3, 4.9], "optB88-vdW": [2.2, 4.2, 5.6], "RPBE": [-0.1, 2.3, 4.0], "range": [2.3, 1.9, 1.6], "range_without_RPBE": [1.0, 0.9, 0.7]}}, "backward": {"rev-vdW-DF2_zero_point_change_to_the_top_eV": -0.05, "rev-vdW-DF2_prefactor_over_the_top_at_300_°C_per_s": "1.2e+13", "log10_rate_constant_per_s": {"rev-vdW-DF2": [6.7, 7.9, 8.7], "r²SCAN+rVV10": [6.0, 7.3, 8.2], "optB88-vdW": [7.0, 8.1, 8.9], "RPBE": [6.7, 7.8, 8.7], "range": [1.0, 0.8, 0.7], "range_without_RPBE": [1.0, 0.8, 0.7]}}}, "in_rev-vdW-DF2": {"apart": {"CHCCHC*": "C to 2 Hf and 1 Si; C to 1 Hf; C to 2 Hf; C to 1 Hf and 1 Si", "CCHCC*": "C to 2 Hf and 1 Si (×2); C to 2 Hf; C to 1 Hf", "H*": "H to 2 Hf"}, "along_the_path": {"before": {"eV_against_the_top_on_the_structures_mesh": -0.79, "parting_C5–H6_Å": 1.14, "bonded": "C to 2 Hf and 1 Si (×2); C to 1 Hf; C to 2 Hf; H to 1 Hf"}, "top": {"eV_against_the_top_on_the_structures_mesh": 0.0, "parting_C5–H6_Å": 1.96, "bonded": "C to 2 Hf and 1 Si (×2); C to 1 Hf; C to 2 Hf; H to 1 Hf"}, "after": {"eV_against_the_top_on_the_structures_mesh": -0.09, "parting_C5–H6_Å": 2.74, "bonded": "C to 2 Hf and 1 Si; C to 1 Hf; C to 2 Hf; C to 3 Hf and 1 Si; H to 1 Hf"}}, "at_the_top": {"bonds_to_the_slab_Å": {"C1–Si(s)": [1.93], "C1–Hf(s)": [2.18, 2.53], "C2–Hf(s)": [2.47], "C4–Hf(s)": [2.36, 2.37], "C5–Si(s)": [1.94], "C5–Hf(s)": [2.25, 2.31], "H6–Hf(s)": [1.9]}, "own_bonds_Å": {"C1–C2": 1.4, "C2–H3": 1.1, "C2–C4": 1.47, "C4–C5": 1.4}, "bader_charge_e": -3.16, "bader_charges_e": {"C1": -1.22, "C2": -0.11, "H3": 0.06, "C4": -0.48, "C5": -1.08, "H6": -0.34}, "work_function_eV": {"clean": 4.4, "with_it": 4.82}, "d_band_centre_of_the_bonded_atoms_when_clean_eV": 1.39, "largest_move_of_a_slab_atom_Å": 0.32, "wavenumbers_cm-1": "535i 242 296 316 343 391 432 450 517 544 694 832 991 1174 1232 1321 1481 2980", "structure_Å": "C1 0.00 0.00 1.00; C2 -1.26 0.10 1.58; H3 -1.51 0.94 2.25; C4 -2.37 -0.70 1.05; C5 -3.46 0.02 0.55; H6 -4.32 1.45 1.58; Hf(s) -1.67 0.56 -0.81; Hf(s) 1.55 0.76 -0.33; Si(s) 0.00 -1.64 -0.02; Hf(s) -2.45 -2.63 -0.32; Si(s) -4.35 -0.76 -0.97; Hf(s) -4.66 1.75 -0.26"}}, "run_times": ["a search for a fragment's poses with the learned potential PET-MAD (54 atoms): 215 s on 16 vCPUs (Intel Xeon).", "a search for a step's saddles with the learned potential PET-MAD (54 atoms): 228 s on 16 vCPUs (AMD EPYC).", "rev-vdW-DF2 search for a saddle and its ends in our DFT code, with the learned potential PET-MAD choosing the steps (54 atoms): 378 s on 16 vCPUs (Intel Xeon).", "rev-vdW-DF2 relaxation of a slab in our DFT code (48 atoms): 69 s on 16 vCPUs (Intel Xeon).", "rev-vdW-DF2 single point on a slab in our DFT code, with a search for lower electronic states, 3 runs (48 to 54 atoms): 25 to 343 s each on 16 vCPUs (Intel Xeon).", "r²SCAN+rVV10 single point on a slab in our DFT code, with a search for lower electronic states, 2 runs (48 to 54 atoms): 90 to 149 s each on 16 vCPUs (AMD EPYC).", "optB88-vdW single point on a slab in our DFT code, with a search for lower electronic states, 2 runs (48 to 54 atoms): 50 to 55 s each on 16 vCPUs (AMD EPYC).", "RPBE single point on a slab in our DFT code, with a search for lower electronic states, 2 runs (48 to 54 atoms): 24 to 55 s each on 16 vCPUs (AMD EPYC, Intel Xeon).", "searches for saddles and their ends with a learned potential, and not DFT (54 atoms): 16 s on one shared H100.", "rev-vdW-DF2 force constants of an adsorbate by finite differences in our DFT code (54 atoms): 534 s on 16 vCPUs (AMD EPYC)."]}